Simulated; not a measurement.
{"formula": "Hf2Rh3Pd3", "space_group": "Pmmm", "property": "electric field gradients and quadrupole couplings", "method": {"name": "r²SCAN", "program": "our DFT code", "known_error": "In our tests on 74 crystals, none a known magnet or with a U, 83 quadrupole couplings lay typically 10% from the measured ones, but small ones can be far off, and in four salts with nearly degenerate d orbitals Fe's Mössbauer splittings were mostly 1.6 to 3 times too large."}, "notes": ["The gradients are for atoms at rest. Vzz is the tensor's principal value of largest size. A coupling is the size of eQVzz/h, for the isotope's tabulated quadrupole moment Q (Stone, IAEA, INDC(NDS)-0833, 2021). A site's number counts its element's sites in the structure's order.", "Spin–orbit coupling is left out, which can move the gradients at and beside Hf. In our tests it moved some heavy elements' by next to nothing, and Bi's in Bi₂Se₃ by over half.", "The gradients are those of the magnetic state, whose order, uneven filling of the orbitals or slight distortion can give a site a gradient or an asymmetry that the structure's symmetry forbids. Where it makes a site's atoms differ, the largest is given. An NQR line leaves out the hyperfine field of that order, which would split it.", "The remaining notes are on the crystal's structure and ground state.", "The magnetic orders were compared without spin–orbit coupling, which is strong on Rh, and can change which is lowest."], "caution": "Some of these results are doubtful; see the notes after them.", "structure": {"cell": {"a": 3.948, "b": 4.009, "c": 7.779}, "sites": [["Hf", "2q", 0, 0, 0.2457], ["Rh", "1b", 0.5, 0, 0], ["Rh", "1d", 0.5, 0, 0.5], ["Rh", "1e", 0, 0.5, 0], ["Pd", "1g", 0, 0.5, 0.5], ["Pd", "2t", 0.5, 0.5, 0.2494]], "relaxed_in": "r²SCAN", "starting_structure": "a calculated one from the Alexandria database"}, "values": {"sites": {"Hf": {"Vzz_1e21_V_per_m2": 1.73, "asymmetry": 0.82, "Vzz_axis": "along b", "isotope": "177Hf", "quadrupole_coupling_size_MHz": 141, "highest_NQR_line_MHz": 28.0}, "Rh1": {"Vzz_1e21_V_per_m2": -4.82, "asymmetry": 0.05}, "Rh2": {"Vzz_1e21_V_per_m2": -5.13, "asymmetry": 0.04}, "Rh3": {"Vzz_1e21_V_per_m2": -3.93, "asymmetry": 0.3}, "Pd1": {"Vzz_1e21_V_per_m2": -6.57, "asymmetry": 0.25, "isotope": "105Pd", "quadrupole_coupling_size_MHz": 105, "highest_NQR_line_MHz": 31.1}, "Pd2": {"Vzz_1e21_V_per_m2": -5.41, "asymmetry": 0.05, "isotope": "105Pd", "quadrupole_coupling_size_MHz": 86.3, "highest_NQR_line_MHz": 25.9}}}, "ground_state": {"method": "r²SCAN", "program": "our DFT code", "energy_above_hull_meV_per_atom": 41, "magnetic_order": "ferromagnetic", "kind_of_order_is_decided_in_this_method": false}, "notes_on_the_results": {"notes": ["At Hf, a coarser mesh of k-points changes the gradient by 10%.", "The gradient at Pd1 and Pd2 is what is left of large parts that cancel. In our repeats of gradients over 0.3 × 10²¹ V/m² that passed our other checks, our DFT code's and VASP's sizes differed by over a quarter at 3 of 36 sites of Pd and 12 of 55 of Pt.", "At Rh1, Rh2, Rh3, Pd1 and Pd2, a coarser mesh of k-points may change the gradient by up to a quarter, or by 0.04 × 10²¹ V/m² where it is small.", "Where the asymmetry is near 1, Vzz's sign and axis say little.", "The remaining notes are on the crystal's structure and ground state.", "The magnetic order is undecided, since the lowest states are too close to rank with confidence. DFT often gives a metal weak moments that the real one lacks, so this one's may not be real."]}, "run_times": {"this_property": ["Our DFT code, r²SCAN single point with electric field gradients, 2 runs (8 atoms, spin-polarised): 76 s (1,408 k-points) and 2.0 min (3,150 k-points) on 16 vCPUs (AMD EPYC)."]}}